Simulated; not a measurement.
{"formula": "Ag2InCl5", "space_group": "Cm", "property": "refractive index and optical absorption", "method": {"name": "r²SCAN+rVV10 by independent particles, moved to HSE06's gap, without excitons, local fields, phonons or spin–orbit coupling", "program": "dft", "known_error": "In our tests on 54 crystals with direct gaps over 1.2 eV, it missed the refractive index measured below the gap by 3% on average, while Abbe numbers were about a quarter too high, and absorption near the edge was often only half the measured."}, "notes": ["The onsets share the error of HSE06's gap. In our tests on 80 compounds of Cu or Ag, HSE06 missed the measured gap by 0.35 eV on average, and was usually too narrow.", "The remaining notes are on the crystal's structure and ground state.", "r²SCAN+rVV10 puts Cu's and Ag's filled d levels too high, so such a compound's gap is typically 1 to 2 eV too narrow, and can close."], "caution": "The crystal's structure or ground state is in some doubt; see the notes after the results.", "structure": {"cell": {"a": 10.445, "b": 8.67, "c": 5.688, "beta": 127.05}, "sites": [["Ag", "4b", 0, 0.2206, 0], ["In", "2a", 0.1985, 0, 0.7912], ["Cl", "2a", 0.2065, 0, 0.362], ["Cl", "2a", 0.4952, 0, 1.1638], ["Cl", "2a", 0.9115, 0, 0.5747], ["Cl", "4b", 0.2028, 0.2828, 0.8509]], "relaxed_in": "r²SCAN+rVV10", "starting_structure": "a calculated one from the Alexandria database"}, "values": {"refractive_index_at_long_wavelengths": 1.87, "electronic_permittivity": 3.48, "refractive_index_at_589_nm": 1.91, "refractive_index_at_589_nm_by_polarisation": {"at 27° from c": 1.84, "along b": 1.93, "at 10° from a": 1.95}, "birefringence_at_long_wavelengths": 0.098, "birefringence_at_589_nm": 0.107, "abbe_number": 30, "onset_of_direct_absorption_at_1_per_μm_eV": 3.97, "onset_above_band_gap_eV": 1.1, "onset_of_direct_absorption_at_10_per_μm_eV": 5.28, "direct_absorption_at_589_nm_per_μm": 0, "efficiency_of_an_ideal_solar_cell_0.5_μm_thick_by_direct_absorption_percent": 0.2}, "ground_state": {"method": "r²SCAN+rVV10", "program": "dft", "energy_above_hull_meV_per_atom": 85, "magnetic_order": "none"}, "notes_on_the_results": {"notes": ["Every transition is moved up by 0.96 eV, which makes the least direct gap 2.87 eV, as in HSE06. That is also its band gap.", "The transition across r²SCAN+rVV10's least direct gap, at Γ, is forbidden or nearly so: its Kane energy 2|p|²/m is under 0.01 eV. The first transition at that point whose mean Kane energy is 1 eV or more lies 2.51 eV higher.", "Direct absorption that is under 1 per μm, but can still matter in a thick piece, begins at the least direct gap of 2.87 eV.", "Some polarisation reaches 1 per μm at 3.88 eV, and at 4.15 eV all of them do, a spread of 0.26 eV. The first polarisation lies perpendicular to the ab plane and the last along b, 90° apart.", "Up to 10 eV, the mean ε₂, smoothed by 0.1 eV, has a peak of 5.0 at 9.3 eV.", "Sunlight (AM1.5G) offers 2.6 mA/cm² above the band gap of 2.87 eV, of which a film 500 nm thick on a mirror, with no reflection at its front, absorbs 0.1. With only the radiative loss of a perfect absorber with that gap, a film's efficiency would be 0.2%.", "The remaining notes are on the crystal's structure and ground state.", "The crystal's relaxation moved far from the starting structure."]}, "run_times": {"this_property": ["HSE06 single point with band energies (8 atoms, 45 k-points, bands at 4 k-points): 8 s on 16 vCPUs (AMD EPYC).", "r²SCAN+rVV10 single point with independent-particle optics (8 atoms, 80 k-points, 81 bands, k·p interpolation between the k-points): 41 s on 4 vCPUs (Intel Xeon).", "r²SCAN+rVV10 single point with independent-particle optics (8 atoms, 80 k-points, 1 k-point for the optics, 15 empty bands): 25 s on 4 vCPUs (Intel Xeon).", "Together these used 6.5 vCPU-minutes."]}}